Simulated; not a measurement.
{"formula": "TaW", "space_group": "Imma", "property": "phonon-limited electrical resistivity", "method": {"name": "Harmonic phonons and their coupling to the electrons by linear response in PBEsol, with spin–orbit coupling, and then the Boltzmann equation, whose result our own script scales to the converged plasma energy", "program": "dft", "known_error": "In our tests on 16 heavy metals it gave 0.6 to 1.3 times the measured resistivities, and typically 0.85 times."}, "notes": ["Its metals are perfectly ordered here, and a real alloy of them may not be. The resistivity is the ordered model's. Scattering by disorder is left out, and can far outweigh the phonons', so the disordered alloy's may be many times higher.", "The mesh of phonons stands for a supercell 11 Å wide. The electrons' smearing of 0.4 eV, with which the phonons were calculated, can hide a weak charge-density wave. For the sums over the Fermi surface, the phonons and their coupling were interpolated onto a much denser mesh.", "The resistivity that is given without an axis is the inverse of the conductivity's mean over directions, the mean free path is a mean too, and the plasma energy a root mean square.", "In our tests on 19 superconductors, which were without spin–orbit coupling, λ in PBEsol missed the value inferred from experiment by a factor of 1.4 on average.", "It's in PBEsol since we don't run r²SCAN's linear response with spin–orbit coupling."], "caution": "Some of these results are doubtful; see the notes after them.", "structure": {"cell": {"a": 3.219, "b": 4.527, "c": 9.244}, "sites": [["Ta", "4e", 0, 0.25, 0.12], ["W", "4e", 0, 0.25, 0.6306]], "relaxed_in": "r²SCAN", "starting_structure": "a calculated one from the Open Quantum Materials Database"}, "values": {"resistivity_300K_microohm_cm": 7.4, "resistivity_by_axis_300K_microohm_cm": {"a": 6.3, "b": 7.3, "c": 9.2}, "resistivity_rise_300K_percent_per_K": 0.36, "resistivity_77K_microohm_cm": 1.1, "resistivity_of_8nm_wire_along_best_of_three_axes_300K_microohm_cm": 15, "current_weighted_mean_free_path_300K_nm": 12, "drude_lifetime_300K_fs": 15, "electronic_thermal_conductivity_by_wiedemann_franz_300K_W_per_m_K": 99, "plasma_energy_eV": 6.7, "plasma_energy_by_axis_eV": {"a": 7.2, "b": 6.8, "c": 6.0}, "root_mean_square_fermi_speed_1e6_m_per_s": 0.65, "states_of_both_spins_at_fermi_level_per_eV_per_atom": 0.68, "electron_phonon_coupling_lambda": 0.31, "transport_electron_phonon_coupling": 0.3, "phonon_energy_below_which_half_of_the_transport_coupling_lies_meV": 18, "phonon_energy_below_which_half_of_the_resistivity_at_77K_lies_meV": 17}, "ground_state": {"method": "r²SCAN", "program": "dft", "energy_above_hull_meV_per_atom": 0, "magnetic_order": "none"}, "notes_on_the_results": {"notes": ["The values aren't for the structure given, but for the one to which it relaxes again in PBEsol without spin–orbit coupling, where its volume is 1.8% smaller.", "In μΩ cm, the resistivity is 1207 times the transport coupling, λ_tr, over the square of the plasma energy in eV, times 0.96 for how fully 300 K excites the phonons, and times 0.98 for the rest: the current favours the states that scatter least, and the bands change within kT of the Fermi level. The rise with temperature and the value at 77 K are by Ziman's formula, which at 77 K lay 10 to 80% above the full Boltzmann equation in our tests.", "The wire is a square one along a, the best of three directions at right angles, whose walls scatter every electron diffusely. Wires in other directions may differ: in our two tests on cubic metals, they gave up to 7% more in NiAl, and about twice as much in ReO₃.", "The mean free path isn't scaled to the converged plasma energy, and its convergence with the mesh for the Fermi surface wasn't checked. With an eighth of the points on the mesh for the Fermi surface, the resistivity comes out within 1%, and the wire's differs by under 1%. The full mesh's density of states is within 3% of the converged one. The phonons' own mesh wasn't refined. At q = (0, 0.5, 0.5) and q = (0.5, 0, 0.5) in the reciprocal axes of the cell that is given, where a distortion would double the primitive cell, the phonons are merely interpolated, so an instability there could be missed."]}, "run_times": {"this_property": ["PBEsol single point (4 atoms, 128 k-points): 5 s on 4 vCPUs (AMD EPYC).", "PBEsol relaxation (4 atoms, 512 k-points, 6 steps): 12 s on 4 vCPUs (AMD EPYC).", "PBEsol relaxation (4 atoms, 3,456 k-points, 7 steps): 16 s on 16 vCPUs (AMD EPYC).", "PBEsol+SOC DFPT electron–phonon coupling with its ground state, Boltzmann resistivity and Eliashberg equations (4 atoms, 432 k-points, 16-point q-mesh, 8,192-point fine k- and q-mesh): 90 min on 60 vCPUs (Intel Xeon).", "Together these used 90 vCPU-hours."]}}